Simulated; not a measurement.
{"formula": "AgPdP2O7", "space_group": "C2", "property": "lattice thermal conductivity", "of": {"temperature_K": 300}, "method": {"name": "harmonic phonons by finite displacements in r²SCAN", "program": "Our DFT code for the forces and phonopy 4.13 for the interpolation, with our own scripts for the force constants and sums", "known_error": "In our tests of r²SCAN, 11 of 136 crystals with a measured structure had an imaginary mode, and in 7 crystals whose lowest mode was at 20i to 73i cm⁻¹, VASP's lay within 9 cm⁻¹ of it."}, "notes": ["Wavevectors q are in the reciprocal axes of the conventional cell. After ≡ comes the shortest equivalent one.", "The remaining notes are on the crystal's structure and ground state.", "r²SCAN can choose the wrong magnetic order, or give one to a crystal that really has none."], "caution": "Some of these results are doubtful; see the notes after them.", "structure": {"cell": {"a": 6.896, "b": 8.82, "c": 4.496, "beta": 104.25}, "sites": [["Ag", "2a", 0, 0, 0], ["Pd", "2a", 0, 0.3873, 0], ["P", "4c", 0.2039, 0.7105, 0.4167], ["O", "2b", 0, 0.7585, 0.5], ["O", "4c", 0.1361, 0.2023, 0.2756], ["O", "4c", 0.1861, 0.5582, 0.2613], ["O", "4c", 0.2418, 0.8448, 0.2242]], "relaxed_in": "r²SCAN", "starting_structure": "a calculated one from the Open Quantum Materials Database"}, "values": {"conductivity_W_per_m_K": null}, "ground_state": {"method": "r²SCAN", "program": "our DFT code", "energy_above_hull_meV_per_atom": 40, "magnetic_order": "antiferromagnetic"}, "notes_on_the_results": {"notes": ["No conductivity was calculated, since the Boltzmann equation needs every phonon to be real.", "With so small a gap the electrons are smeared by 0.15 eV, as a metal's are, which can put some of them across it.", "There are imaginary modes at 2 of the 6 wavevectors that were calculated. The lowest calculated mode is 86i cm⁻¹ at the zone-boundary point q = (1, 0, 0) ≡ (0, 1, 0). It has 71% of its kinetic energy on O and 23% on P, and moves the atoms mostly along b. O moves furthest. So the crystal would distort at 0 K, unless zero-point motion prevents it. Heat can make such a structure stable, which harmonic phonons can't show.", "The remaining notes are on the crystal's structure and ground state.", "Without a U, the gap in r²SCAN of a compound with moments on an open d shell can be several times too narrow."]}, "run_times": {"this_property": ["Our DFT code, r²SCAN single point, 155 runs (spin-polarised): from 20 s (22 atoms, 288 k-points) to 4.7 min (44 atoms, 144 k-points) on 16 vCPUs, summing to 4.4 h.", "phonopy, phonon spectrum and thermal properties from given force constants (11 atoms): 2 s on 4 vCPUs (AMD EPYC).", "phonopy, phonon density of states from given force constants (11 atoms): 1 s on 4 vCPUs (AMD EPYC).", "Together these used 70 vCPU-hours."]}}